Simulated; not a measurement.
{"formula": "SeF", "space_group": "P1", "property": "band gap", "method": {"name": "HSE06, without phonons or spin–orbit coupling, but for the values that name the coupling", "program": "dft", "known_error": "In our tests on 150 semiconductors to which it gave 1 to 4 eV, HSE06 missed the measured gap by 0.3 eV on average, and was up to about 1 eV too narrow in ionic ones."}, "notes": ["HSE06's band edges were sought on its k-mesh, at points where the ground state's bands lie at or near their edges, and where its own levels pointed to a narrower gap. So a place that symmetry doesn't fix is usually taken from those bands, and is only rough.", "In our tests on 16 gaps under 4 eV, HSE06 with the coupling was 0.2 eV narrower than measured on average, and it can be 1 eV narrower in an ionic crystal.", "Coordinates of k are in the reciprocal axes of the conventional cell."], "values": {"band_gap_eV": 2.32, "gap_type": "indirect", "valence_top_at": "near k = (0.26, −0.61, 0.32)", "conduction_bottom_at": "zone-boundary point k = (0.5, 0, −0.5)", "least_direct_gap_eV": 2.44, "least_direct_gap_at": "zone-boundary point k = (0.5, 0, −0.5)", "band_gap_with_spin_orbit_eV": 2.22}, "structure": {"cell": {"a": 4.804, "b": 5.07, "c": 7.655, "alpha": 99.57, "beta": 88.65, "gamma": 112.57}, "sites": [["Se", "1a", 0, 0, 0], ["Se", "1a", 0.1944, 0.5827, 0.5298], ["Se", "1a", 0.4647, 0.389, 0.3238], ["Se", "1a", 0.7128, 0.2199, 0.511], ["F", "1a", 0.3394, 0.1681, 0.8889], ["F", "1a", 0.6199, 0.874, 0.0803], ["F", "1a", 0.8264, 0.8786, 0.7907], ["F", "1a", 0.975, 0.3341, 0.0314]], "relaxed_in": "r²SCAN+rVV10", "starting_structure": "a calculated one from the Alexandria database"}, "ground_state": {"method": "r²SCAN+rVV10", "program": "dft", "energy_above_hull_meV_per_atom": 52, "band_gap_eV": 1.68, "magnetic_order": "none"}, "notes_on_the_results": {"notes": ["The gap with spin–orbit coupling is HSE06's, less the 0.10 eV that the coupling takes from the gap in r²SCAN on this structure.", "The remaining notes are on the crystal's structure and ground state.", "Another structure of this formula, one from Alexandria in space group P1 too but with its atoms arranged differently, lies 19 meV per atom below the crystal."]}, "run_times": {"this_property": ["HSE06 single point with band energies (8 atoms, 75 k-points, bands at 12 k-points): 24 s on 16 vCPUs (AMD EPYC).", "r²SCAN single point (8 atoms, 75 k-points): 11 s on 4 vCPUs (AMD EPYC).", "r²SCAN single point (8 atoms, 252 k-points): 10 s on 16 vCPUs (AMD EPYC).", "r²SCAN single point with band energies (8 atoms, 75 k-points, bands at 204 k-points): 14 s on 16 vCPUs (AMD EPYC).", "r²SCAN single point with band energies, 5 runs (8 atoms, 75 k-points): from 12 s (bands at 15 k-points) to 17 s (bands at 45 k-points) on 4 vCPUs (AMD EPYC), summing to 69 s.", "r²SCAN+SOC single point with band energies (8 atoms, 75 k-points, with a search for the band edges over many further k-points): 30 s on 16 vCPUs (AMD EPYC).", "Together these used 26 vCPU-minutes.", "Of these, the runs added for a study of the band edges with spin–orbit coupling (methods run: r²SCAN, r²SCAN+SOC) used 20 vCPU-minutes.", "A calculation may also rest on runs that weren't added for it."]}}